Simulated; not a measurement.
{"formula": "Cd2GeSiP4", "space_group": "I-4", "property": "point defect", "of": {"defect": "C on P's site"}, "method": {"name": "r²SCAN supercell at one k-point, searched from several starting structures in PBEsol, corrected for its size, and set against HSE06's band edges", "program": "VASP 6.6.1, with our DFT code for the band edges and the permittivity, and pydefect 0.10.1 for the correction", "known_error": "Twenty-four acceptors' levels were 0.26 eV from measured ones on average, and mostly too deep; formation energies were 0.5 eV off for Schottky and Frenkel pairs, nearly all in halides, and a like calculation of neutral oxygen vacancies was 0.8 eV off."}, "notes": ["Charges from +1 to −1 were calculated, in a supercell of 48 atoms whose images lie 10.5 Å apart. There, at one mean-value k-point, away from Γ, VASP relaxed eight defect structures with PBEsol, and then, with r²SCAN, the best at each charge that the defect held. A relaxation stops, often at its first step in the second functional, once it is predicted to gain under 4 meV more in the first or 8 meV in the second, and that gain is counted. One that runs out of steps may have up to 50 meV left. The size correction (after Kumagai and Oba) uses a static permittivity of 12.5 to 12.8 by axis.", "Only the nearest neighbours are listed, so longer bonds may be left out.", "The remaining notes are on the crystal's structure and ground state.", "The gap in r²SCAN is typically 20 to 30% too narrow, by our tests."], "caution": "Some of these results are doubtful; see the notes after them.", "structure": {"cell": {"a": 5.728, "c": 10.65}, "sites": [["Cd", "2a", 0, 0, 0], ["Cd", "2c", 0, 0.5, 0.25], ["Ge", "2b", 0, 0, 0.5], ["Si", "2d", 0, 0.5, 0.75], ["P", "8g", 0.2101, 0.2561, 0.628]], "relaxed_in": "r²SCAN", "starting_structure": "a calculated one from the Open Quantum Materials Database"}, "values": {"host_band_gap_eV": 2.08, "stable_charges": [0, -1], "transition_levels": [{"charges": "0/-1", "above_valence_band_eV": 0.03, "below_conduction_band_eV": 2.05, "kind": "shallow acceptor"}], "formation_energy_with_fermi_level_at_valence_band_top_eV": {"0": 3.02, "-1": 3.05}, "formation_energy_with_fermi_level_in_mid_gap_eV": 2.01, "growth_for_these_energies": {"favours_the_defect": "most", "chemical_potentials_from_elements_at_0_K_eV": {"C": -0.05, "P": -0.27}, "in_equilibrium_with": ["solid CdGeP₂ from the Materials Project", "solid SiC from the Materials Project", "solid CdP₂ from the Materials Project", "solid Cd₃P₂ from the Materials Project"]}}, "ground_state": {"method": "r²SCAN", "program": "our DFT code", "energy_above_hull_meV_per_atom": 0, "magnetic_order": "none"}, "notes_on_the_results": {"notes": ["Aligned by the mean electrostatic potential, HSE06's valence-band top lies 0.28 eV below r²SCAN's, and its conduction-band bottom 0.18 eV above r²SCAN's, whose gap is 1.63 eV with the supercell's settings. Unless it is said below, a deep level stays put while those edges move, so its depth changes by that edge's shift.", "The level (0/−1) is shallow: no deeper state of its hole was found by a search that began in PBEsol, and a hydrogen-like model with a calculated band mass of 0.37 free-electron masses binds it by roughly 0.032 eV.", "At a charge of −1, it has 1 Si at 1.85 Å, 1 Ge at 1.97 Å and 2 Cd at 2.30 Å, where P had 1 Si at 2.26 Å, 1 Ge at 2.34 Å and 2 Cd at 2.57 Å.", "With the Fermi level at the valence-band top, the formation energy is 3.47 eV at a charge of +1. By these runs that charge is never stable, and in a larger cell the defect may not keep it."]}, "run_times": {"this_property": ["Our DFT code, r²SCAN single point (8 atoms, 4×4×4 k-mesh): 10 s on 4 vCPUs (AMD EPYC).", "Our DFT code, HSE06 single point with band energies (8 atoms, 4×4×4 k-mesh, bands at 1 k-point): 28 s on 16 vCPUs (AMD EPYC).", "Our DFT code, r²SCAN single point with band energies (8 atoms, 5×5×5 k-mesh, bands at 4 k-points): 7 s on 4 vCPUs (AMD EPYC).", "Our DFT code, r²SCAN DFPT Γ-point phonons, permittivity and Born charges with their ground state (8 atoms, 5×5×5 k-mesh, further k-points of its own for the field's response): 30 s on 16 vCPUs (AMD EPYC).", "pydefect, finite-size charge corrections, 9 runs: 2 to 3 s each on 4 vCPUs (Intel Xeon), summing to 20 s.", "Its runs, timed or not, include those on the perfect crystal, and any on an element, but not those behind its hull of competing phases."]}}